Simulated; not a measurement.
{"material": "amorphous Sb₅₆Te₄₄", "nominal_atomic_percent": {"Sb": 56.0, "Te": 44.0}, "how_its_cells_were_made": "A learned potential (a NEP) cooled 6 melts of about 100 atoms (starting temperature 1200 K) at 0.7 to 6.3 K/ps, under 0.3 GPa, and another, PET-MAD, annealed them. VASP, in r²SCAN+rVV10 without spin, then relaxed each glass's atoms and volume at 0 K. The melts were cooled under a load, which was chosen to bring six trial glasses near their measured densities. So fast a quench leaves more disorder than a real glass has, and the composition may really crystallise or unmix.", "cell": "Number 2 of 6. One cell's values scatter about the glass's.", "atoms_in_the_cell": {"Sb": 56, "Te": 44}, "structure": {"method": "A learned potential's quench, last relaxed in r²SCAN+rVV10 by our DFT code.", "cubic_cell_side_angstrom": 15.07, "positions_angstrom": {"Sb": [[12.59, 9.44, 5.43], [7.83, 0.84, 10.53], [5.87, 0.61, 3.98], [10.76, 2.02, 13.21], [2.39, 5.64, 8.5], [12.27, 14.81, 4.16], [14.95, 4.78, 4.73], [14.77, 1.5, 13.43], [0.78, 4.79, 0.98], [11.31, 5.96, 7.09], [8.74, 5.87, 1.36], [4.98, 4.21, 1.36], [1.27, 11.09, 4.08], [8.9, 4.26, 6.93], [6.53, 1.99, 8.22], [2.29, 10.28, 14.67], [4.84, 8.47, 8.78], [8.44, 8.79, 6.3], [8.28, 13.41, 13.83], [3.48, 11.8, 10.77], [11.72, 11.15, 3.27], [0.89, 9.97, 8.18], [13.84, 7.52, 13.93], [11.06, 8.74, 1.89], [4.49, 0.88, 12.65], [8.29, 6.74, 10.54], [4.25, 0.24, 8.45], [2.09, 3.56, 3.36], [5.35, 11.97, 6.73], [12.2, 1.91, 2.17], [11.05, 10.04, 12.22], [8.52, 10.24, 13.73], [8.27, 8.88, 1.25], [11.35, 4.24, 0.06], [9.0, 13.67, 9.05], [6.88, 5.96, 8.18], [10.07, 1.37, 5.18], [2.04, 14.76, 2.66], [1.32, 14.68, 5.49], [1.01, 12.72, 12.11], [1.63, 7.46, 14.6], [9.67, 12.39, 5.01], [0.16, 14.36, 9.79], [8.17, 14.03, 2.71], [3.19, 1.75, 6.13], [11.93, 5.66, 11.11], [3.5, 7.21, 2.43], [12.87, 12.61, 9.2], [10.06, 2.71, 9.08], [1.64, 7.13, 4.8], [6.98, 4.83, 14.37], [10.76, 7.69, 9.43], [3.19, 6.05, 12.6], [14.39, 7.26, 11.0], [6.46, 8.85, 12.15], [5.62, 7.24, 4.46]], "Te": [[3.78, 9.33, 6.31], [7.31, 14.29, 6.74], [6.32, 13.04, 0.78], [5.9, 13.86, 11.27], [8.27, 1.33, 14.28], [14.25, 11.62, 6.3], [7.07, 4.88, 3.51], [13.54, 5.79, 2.38], [4.04, 5.26, 5.7], [14.06, 1.16, 5.78], [15.03, 7.15, 7.63], [11.47, 3.73, 4.45], [13.49, 1.22, 10.92], [4.39, 13.27, 3.95], [5.13, 1.39, 1.31], [9.96, 7.44, 4.35], [2.57, 14.34, 13.95], [10.25, 12.97, 0.76], [10.45, 10.62, 7.31], [2.54, 12.6, 8.14], [0.94, 4.86, 11.05], [14.25, 10.42, 10.49], [9.15, 1.66, 2.43], [7.32, 10.77, 4.58], [5.55, 7.28, 14.37], [0.17, 12.72, 2.08], [14.79, 8.86, 3.25], [13.8, 4.19, 13.61], [12.66, 3.96, 8.64], [3.57, 10.02, 2.18], [11.24, 14.96, 7.98], [12.77, 10.17, 14.49], [0.2, 1.92, 1.8], [10.65, 6.68, 13.67], [6.61, 10.64, 9.13], [3.06, 3.63, 14.1], [2.8, 1.6, 10.48], [1.19, 3.28, 7.53], [5.17, 4.2, 9.66], [8.9, 4.12, 11.35], [11.2, 12.85, 11.59], [12.53, 0.13, 14.65], [2.62, 8.98, 10.56], [4.79, 10.91, 13.52]]}}, "density": {"method": "The volume that VASP's r²SCAN+rVV10 gave after the learned potential's quench.", "known_error": "It was about 4% under the measured density in 32 chalcogenide glasses and films.", "g_per_cm3": 6.03}, "thermal_conductivity": {"method": "Calculated by the harmonic theory of Allen and Feldman, in r²SCAN+rVV10 without spin, by our plane-wave PAW DFT code. That relaxed the cell's atoms again at its volume, to 0.003 eV/Å, and found its force constants by perturbation theory, at 300 eV and Γ. They were interpolated to 4×4×4 wavevectors. The long-ranged forces of the Born charges are left out in this cell, where the filled and empty levels at that k-point, which may be a defect's, lie within 0.5 eV, and the levels there are smeared by 0.05 eV. A mode's diffusivity sums its couplings to the others by the heat flux, and we gave that sum's delta function a Gaussian's standard deviation of 0.27 meV, which is four spacings of the lower half of the modes. The modes have Bose–Einstein statistics, and the structure is frozen at every temperature. Anharmonicity, the long free paths of sound waves, any electrons' heat and a film's interfaces are left out.", "known_error": "It usually reads low, and it failed its check on changes. For about 35 chalcogenide glasses and films at room temperature, it gave a median of about 0.75 of the measured value, and 0.6 to 1.15 for eight in ten. Most bulk selenides read about 0.7, as did Ge₂Sb₂Te₅, the best-measured film, while one laboratory's films and two Te-rich glasses mostly read high. It followed the changes among bulk Ge–Ga–Se glasses, but among like tellurides it did worse than assuming none. Other temperatures are unchecked, and many such glasses soften or crystallise below 600 K.", "at_300_k_w_per_m_k": 0.166, "along_x_y_and_z_at_300_k_w_per_m_k": [0.173, 0.166, 0.158], "by_temperature_w_per_m_k": {"100 K": 0.155, "150 K": 0.162, "200 K": 0.164, "250 K": 0.165, "300 K": 0.166, "400 K": 0.166, "500 K": 0.167, "600 K": 0.167}}, "notes_on_the_results": {"remarks": ["5 of the 6 melts showed Bragg peaks at first, and ended amorphous only when cooled again, faster."]}, "run_times": ["r²SCAN+rVV10 relaxation, perturbation theory and Allen–Feldman sums in our DFT code (100 atoms): 3,492 s on 16 vCPUs (AMD EPYC)."]}